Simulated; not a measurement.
{"formula": "Ni5AlSe8", "space_group": "F-43m", "property": "relaxed structure and formation energy", "method": {"name": "r²SCAN", "program": "dft", "known_error": "On magnetic metals in our tests, it missed measured formation enthalpies by 0.08 eV per atom and volumes by 2% on average. Its competing phases and elements may have used any of our builds. Put on one zero, their energies agreed within 0.13 meV per atom in nine of ten, but about one magnetic run in fifty ended in another state."}, "notes": ["A learned potential took the relaxation's first steps, and DFT finished it. No distortion of lower symmetry was looked for, except any that an order of spins or orbitals brings, so the crystal may be unstable against one.", "The hull is built from a list of measured and predicted phases of these elements, in the same method. Most of those were relaxed by a learned potential and then loosely by DFT, which in a few left the potential's cell as it was.", "In our tests the cohesive energies of 22 transition metals missed by 0.4 eV per atom on average, and a compound carries its elements' errors in proportion.", "The states at the Fermi level are averaged over about 0.1 eV.", "A label such as Ni1 counts that element's sites, in the structure's order.", "The formation energy is relative to ferromagnetic fcc Ni, fcc Al and trigonal Se.", "Our list of phases has no other structure of this formula, so none was compared.", "Without a U, r²SCAN can turn an insulating sulfide or selenide with moments into a metal, as r²SCAN did GaV₄S₈ in our tests, though most such metals had no gap in HSE06 either.", "r²SCAN can give a metal moments that are too large, or that the real one lacks, and can choose the wrong order."], "structure": {"cell": {"a": 10.172}, "sites": [["Al", "4a", 0, 0, 0], ["Ni", "4c", 0.25, 0.25, 0.25], ["Ni", "16e", 0.6227, 0.6227, 0.6227], ["Se", "16e", 0.3833, 0.3833, 0.3833], ["Se", "16e", 0.8644, 0.8644, 0.8644]], "relaxed_in": "r²SCAN", "before_relaxation": {"source": "a guess, made by putting other elements into a known structure and scaling its cell", "space_group": "F-43m", "cell": {"a": 10.283}, "sites": [["Al", "4a", 0, 0, 0], ["Ni", "4c", 0.25, 0.25, 0.25], ["Ni", "16e", 0.6223, 0.6223, 0.6223], ["Se", "16e", 0.3849, 0.3849, 0.3849], ["Se", "16e", 0.8667, 0.8667, 0.8667]]}}, "values": {"formation_energy_eV_per_atom": -0.439, "energy_above_hull_meV_per_atom": 41, "cohesive_energy_eV_per_atom": 3.8, "band_gap_eV": 0.0, "states_at_fermi_level_per_eV_per_atom": 0.35, "unenhanced_sommerfeld_coefficient_mJ_per_K2_per_mol_of_atoms": 0.83, "density_g_per_cm3": 6.01, "volume_Å3_per_atom": 18.8, "magnetic_order": "ferrimagnetic", "kind_of_order_is_decided_in_this_method": true, "net_moment_μB_per_formula_unit": 3.0, "dimensions_of_bonding": 3, "is_polar": false, "nearest_neighbours_Å": {"Ni–Se": 2.35, "Al–Se": 2.39}, "neighbours": {"Al": "4 Se at 2.39 Å [AlSe₄ tetrahedron]", "Ni1": "4 Se at 2.35 Å [NiSe₄ tetrahedron]", "Ni2": "6 Se (3 at 2.44 and 3 at 2.47 Å) [NiSe₆ octahedron, angles 84 to 95°]", "Se1": "4 Ni (1 at 2.35 and 3 at 2.44 Å)", "Se2": "1 Al at 2.39 Å and 3 Ni at 2.47 Å"}, "shortest_distances_of_other_pairs_Å": {"Ni–Ni": 3.53}, "lowest_mixture_of_other_formulas": [{"formula": "Ni3Se4", "space_group": "Fd-3m", "share_of_atoms": 0.75, "formation_energy_eV_per_atom": -0.368, "structure_is_from": "the Materials Project"}, {"formula": "Al2Se3", "space_group": "Cc", "share_of_atoms": 0.179, "formation_energy_eV_per_atom": -1.006, "structure_is_from": "the Materials Project"}, {"formula": "NiSe", "space_group": "P6_3/mmc", "share_of_atoms": 0.071, "formation_energy_eV_per_atom": -0.348, "structure_is_from": "the Materials Project"}], "energy_above_that_mixture_meV_per_atom": 41}, "notes_on_the_results": {"notes": ["Through its 4 Se, Al shares corners with 12 Ni. Through its 4 Se, Ni1 shares corners with 12 Ni (Ni–Se–Ni 123°). Through its 6 Se, Ni2 shares edges with 6 Ni, and corners with 3 Al and 3 Ni (Ni–Se–Ni 123°)."]}, "run_times": {"relaxation_and_ground_state": ["The learned potential PET-OMat, first guess at the structure, which DFT may not use (14 atoms): 9 s on 4 vCPUs (AMD EPYC).", "r²SCAN single point (14 atoms, 4×4×4 k-mesh, spin-polarised): 2.0 min on 4 vCPUs (Intel Xeon).", "r²SCAN relaxation (14 atoms, 6×6×6 k-mesh, spin-polarised, 5 steps): 22 s on 16 vCPUs (Intel Xeon).", "r²SCAN single point, 8 runs (14 atoms): from 13 s (5×5×5 k-mesh, light settings) to 76 s (5×5×5 k-mesh, spin-polarised, light settings) on 4 vCPUs, summing to 5.5 min.", "r²SCAN single point, 5 runs (28 atoms, 64 k-points, spin-polarised, light settings): 15 to 25 s each on 16 vCPUs (AMD EPYC), summing to 91 s.", "r²SCAN single point with band energies, 2 runs (14 atoms, 7×7×7 k-mesh, spin-polarised): 26 s (bands at 47 k-points) and 26 s (bands at 15 k-points) on 16 vCPUs (AMD EPYC).", "Together these used 75 vCPU-minutes."]}}